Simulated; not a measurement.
{"formula": "Al4CO4", "space_group": "Cmc2_1", "property": "point defect", "of": {"defect": "V on Al's site", "site": ["Al", "4a", 0, 0.3986, 0.0804]}, "method": {"name": "HSE06 supercell at one k-point, with the atoms held where r²SCAN left them after a search in PBEsol, and corrected for its size", "program": "VASP 6.6.1, with our DFT code for the band gap and the permittivities, and pydefect 0.10.1 for the correction", "known_error": "Twelve levels of V to Ni in five semiconductors, none an oxide or halide, lay 0.2 eV too near the valence band on average and up to 0.75."}, "notes": ["Where V has a partly filled d or f shell, its levels are less sure, since its structures and spins are r²SCAN's, and a hybrid too can misplace such a shell.", "Only the nearest neighbours are listed, so longer bonds may be left out.", "The remaining notes are on the crystal's structure and ground state.", "The gap in r²SCAN is typically 20 to 30% too narrow, by our tests."], "caution": "Some of these results are doubtful; see the notes after them.", "structure": {"cell": {"a": 5.738, "b": 8.539, "c": 9.095}, "sites": [["Al", "4a", 0, 0.0619, 0], ["Al", "4a", 0, 0.3986, 0.0804], ["Al", "8b", 0.2288, 0.3359, 0.7904], ["C", "4a", 0, 0.1952, 0.1747], ["O", "4a", 0, 0.1952, 0.8448], ["O", "4a", 0, 0.4418, 0.7008], ["O", "8b", 0.2449, 0.0652, 0.4661]], "relaxed_in": "r²SCAN", "starting_structure": "a measured one from the Crystallography Open Database"}, "values": {"host_band_gap_eV": 5.18, "stable_charges": [2, 1, 0, -1], "transition_levels": [{"charges": "+2/+1", "above_valence_band_eV": 0.41, "below_conduction_band_eV": 4.78}, {"charges": "+1/0", "above_valence_band_eV": 2.19, "below_conduction_band_eV": 3.0}, {"charges": "0/-1", "above_valence_band_eV": 5.03, "below_conduction_band_eV": 0.16}]}, "ground_state": {"method": "r²SCAN", "program": "our DFT code", "energy_above_hull_meV_per_atom": 0, "magnetic_order": "none"}, "notes_on_the_results": {"notes": ["Charges from +2 to −2 were calculated, in a supercell of 72 atoms whose images lie 10.3 Å apart. There, at one mean-value k-point, away from Γ, VASP relaxed 26 defect structures with PBEsol, and then, with r²SCAN, the best at each charge that the defect held. A relaxation stops, often at its first step in the second functional, once it is predicted to gain under 4 meV more in the first or 8 meV in the second, and that gain is counted. One that runs out of steps may have up to 50 meV left. The size correction (after Kumagai and Oba) uses a static permittivity of 5.7 to 6.3 by axis. Of three sites it is on the one that is lowest at a charge of +2, by 0.17 and 0.18 eV in PBEsol. Its other charges were started only there, and on another site its levels may differ.", "VASP then ran HSE06 on four of the defect's structures and on the perfect cell, with the atoms held. Those are the states that were stable in r²SCAN or might become so, and the hybrid hasn't tested any other charge. The valence-band top is the perfect cell's highest level, moved by r²SCAN's step from its k-point to the true top, and the gap of 5.2 eV is HSE06's by our DFT code.", "As the Fermi level rises through the gap, the defect's charge goes from +2 to +1, then 0, then −1. (+2/+1) lies 0.41 eV above the valence-band top and 4.78 eV below the conduction-band bottom. (+1/0) lies 2.19 eV above the valence-band top and 3.00 eV below the conduction-band bottom. (0/−1) lies 5.03 eV above the valence-band top and 0.16 eV below the conduction-band bottom.", "Counting from the valence-band top, the study from r²SCAN's energies, in the same gap, has (+2/+1) at 0.94 eV; (+1/0) at 2.56 eV; (0/−1) at 5.07 eV.", "At a charge of +2, it has 3 O at 1.75 to 1.81 Å and 1 C at 1.85 Å, where Al had 3 O at 1.75 to 1.82 Å and 1 C at 1.94 Å. At a charge of +1, with one unpaired electron and 92% of the atoms' spin on one V, it has 3 O at 1.87 Å and 1 C at 1.89 Å, where Al had 3 O at 1.75 to 1.82 Å and 1 C at 1.94 Å. At a charge of 0, with two unpaired electrons and 96% of the atoms' spin on one V, it has 3 O at 1.93 Å and 1 C at 2.01 Å, where Al had 3 O at 1.75 to 1.82 Å and 1 C at 1.94 Å. At a charge of −1, with three unpaired electrons and 93% of the atoms' spin on one V, it has 3 O at 1.97 to 2.07 Å and 1 C at 2.00 Å, where Al had 3 O at 1.75 to 1.82 Å and 1 C at 1.94 Å, and lies 0.3 Å off the site.", "At a charge of +2, HSE06 leaves a force of 0.7 eV/Å, net of any in the perfect cell, on an atom, so that state might gain up to some tenths of an eV by relaxing.", "In the study in r²SCAN, the last hole at a charge of +2 is bound hardly more deeply, if at all, than one that traps itself in the perfect crystal, which gains 0.84 eV with its self-interaction avoided. So it may belong or pass to the host, and that charge may not be stable. HSE06 often makes so wide a gap too narrow, by a few tenths of an eV or, in the widest, by over 2 eV, so levels may lie further from one edge or both than is given, and one just inside the true gap may be missed."]}, "run_times": {"this_property": ["Our DFT code, r²SCAN single point (18 atoms, 48 k-points): 21 s on 4 vCPUs (Intel Xeon).", "Our DFT code, HSE06 single point with band energies (18 atoms, 32 k-points, bands at 2 k-points): 55 s on 16 vCPUs (Intel Xeon).", "Our DFT code, r²SCAN single point with band energies (18 atoms, 108 k-points, bands at 4 k-points): 9 s on 4 vCPUs (AMD EPYC).", "Our DFT code, r²SCAN DFPT Γ-point phonons, permittivity and Born charges with their ground state (18 atoms, 48 k-points, further k-points of its own for the field's response): 18 s on 16 vCPUs (AMD EPYC).", "pydefect, finite-size charge corrections, 27 runs: 2 to 3 s each on 4 vCPUs, summing to 72 s.", "Its runs, timed or not, include those on the perfect crystal, and the semilocal search for the defect's structures."]}}